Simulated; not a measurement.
{"formula": "Sr2Mg3In4", "space_group": "Cmce", "property": "relaxed structure and formation energy", "method": {"name": "r²SCAN", "program": "dft", "known_error": "On alloys and other crystals with few anions or none in our tests, it missed measured formation enthalpies by 0.05 eV per atom and volumes by 1.5% on average. Its competing phases and elements may have used any of our builds. Put on one zero, their energies agreed within 0.13 meV per atom in nine of ten, but about one magnetic run in fifty ended in another state."}, "notes": ["A learned potential took the relaxation's first steps, and DFT finished it. No distortion of lower symmetry was looked for, except any that an order of spins or orbitals brings, so the crystal may be unstable against one.", "The hull is built from a list of measured and predicted phases of these elements, in the same method. Most of those were relaxed by a learned potential and then loosely by DFT, which in a few left the potential's cell as it was.", "The states at the Fermi level are averaged over about 0.1 eV.", "A label such as Mg1 counts that element's sites, in the structure's order.", "The formation energy is relative to fcc Sr (ferromagnetic in r²SCAN, unlike the real metal; the moments lower that metal by about 8 meV per Sr atom), hcp Mg and tetragonal In.", "Our list of phases has no other structure of this formula, so none was compared."], "values": {"formation_energy_eV_per_atom": -0.353, "energy_above_hull_meV_per_atom": 68, "cohesive_energy_eV_per_atom": 2.39, "band_gap_eV": 0.0, "states_at_fermi_level_per_eV_per_atom": 0.52, "unenhanced_sommerfeld_coefficient_mJ_per_K2_per_mol_of_atoms": 1.23, "density_g_per_cm3": 4.69, "volume_Å3_per_atom": 27.83, "magnetic_order": "none", "dimensions_of_bonding": 3, "is_polar": false, "nearest_neighbours_Å": {"Mg–In": 2.95, "Sr–In": 3.47}, "neighbours": {"Sr": "7 In at 3.47 to 3.66 Å, 7 Mg at 3.60 to 4.18 Å and 3 Sr (1 at 4.02 and 2 at 4.13 Å)", "Mg1": "6 In (4 at 2.95 and 2 at 3.05 Å) and 6 Sr (2 at 3.83 and 4 at 3.85 Å) [icosahedron]", "Mg2": "5 In (2 at 2.98, 1 at 3.00 and 2 at 3.14 Å), 2 Mg at 3.29 Å and 4 Sr (2 at 3.60 and 2 at 4.18 Å)", "In1": "3 Mg (2 at 2.95 and 1 at 3.00 Å), 4 In (2 at 3.29 and 2 at 3.30 Å) and 4 Sr (2 at 3.47 and 2 at 3.66 Å)", "In2": "5 Mg (2 at 2.98, 1 at 3.05 and 2 at 3.14 Å), 2 In at 3.30 Å and 3 Sr (1 at 3.53 and 2 at 3.61 Å)"}, "lowest_mixture_of_other_formulas": [{"formula": "SrMg2In2", "space_group": "I4/mmm", "share_of_atoms": 0.833, "formation_energy_eV_per_atom": -0.382, "structure_is_from": "the Materials Project"}, {"formula": "SrIn2", "space_group": "P6_3/mmc", "share_of_atoms": 0.167, "formation_energy_eV_per_atom": -0.621, "structure_is_from": "the Materials Project"}], "energy_above_that_mixture_meV_per_atom": 68}, "structure": {"cell": {"a": 6.575, "b": 17.932, "c": 8.496}, "sites": [["Sr", "8f", 0, 0.1008, 0.397], ["Mg", "4a", 0, 0, 0], ["Mg", "8e", 0.25, 0.2651, 0.25], ["In", "8e", 0.25, 0.4322, 0.25], ["In", "8f", 0, 0.1701, 0.008]], "relaxed_in": "r²SCAN", "before_relaxation": {"source": "a calculated one from the Alexandria database", "space_group": "Cmce", "cell": {"a": 6.564, "b": 17.947, "c": 8.66}, "sites": [["Sr", "8f", 0, 0.1032, 0.3986], ["Mg", "4a", 0, 0, 0], ["Mg", "8e", 0.25, 0.2663, 0.25], ["In", "8e", 0.25, 0.4341, 0.25], ["In", "8f", 0, 0.1723, 0.0112]]}}, "notes_on_the_results": {"notes": ["No moments survive from a start with parallel spins."]}, "run_times": {"relaxation_and_ground_state": ["The learned potential PET-MAD, first guess at the structure, which DFT may not use (18 atoms): 10 s on 4 vCPUs (AMD EPYC).", "r²SCAN single point, 2 runs (18 atoms): 40 s (72 k-points, light settings) and 64 s (24 k-points, spin-polarised) on 4 vCPUs (Intel Xeon).", "r²SCAN single point, 2 runs (18 atoms): 10 s (200 k-points) and 12 s (72 k-points, spin-polarised, light settings) on 16 vCPUs.", "r²SCAN relaxation, 2 runs (18 atoms, 4 steps): 20 s (96 k-points) and 23 s (200 k-points) on 16 vCPUs (Intel Xeon).", "r²SCAN single point with band energies (18 atoms, 96 k-points, bands at 100 k-points): 20 s on 16 vCPUs (AMD EPYC).", "Together these used 30 vCPU-minutes."]}}